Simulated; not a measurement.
{"formula": "LaPt3In3", "space_group": "P6_3/m", "property": "optical response and colour of a metal", "method": {"name": "r²SCAN", "program": "dft", "known_error": "In our tests on 21 metals, its reflectance near 633 nm missed the measured one by 4 percentage points in the median, but by 19 to 28 in copper, TiN and AuAl₂, and in an earlier test by 38 in VN."}, "notes": ["The spectrum is that of independent particles, without local fields or spin–orbit coupling. The free electrons' damping isn't calculated, but taken as 0.1 eV. The transitions between bands are smeared by 0.1 eV, and their lifetimes, which would smooth peaks and dips, are left out.", "A reflectance is a flat surface's at normal incidence, and the colour is that of its mirror reflection in daylight. They and ε are means over polarisations. The film is free-standing and has that mean ε, and the sunlight is AM1.5G. The sphere is far smaller than the wavelength, and a value for a range is a mean over photon energy. The dip is the lowest clear local minimum from 390 to 750 nm, and its place is only rough.", "r²SCAN misplaces the f levels of La, so the transitions from or to them are unreliable.", "The lowest plasmon is taken as the first energy at which ε₁ rises through zero with an ε₂ under 2, or under 5 if that zero is sharp. The strongest peak of energy loss can lie far higher. Over 8 eV ε₁ often grazes zero, so the plasmon can be many eV wide, and another zero could have counted. Its energy hasn't been tested against measurement."], "structure": {"cell": {"a": 9.097, "c": 4.509}, "sites": [["La", "2c", "1/3", "2/3", 0.25], ["Pt", "6h", 0.4381, 0.0505, 0.25], ["In", "6h", 0.2994, 0.2498, 0.25]], "relaxed_in": "r²SCAN", "starting_structure": "a calculated one from the Alexandria database"}, "values": {"unscreened_plasma_energy_of_free_electrons_eV": 3.06, "least_unscreened_plasma_energy_over_polarisations_eV": 2.56, "polarisation_of_plasmon_and_onset": "along c", "lowest_plasmon_eV": 11.25, "interband_onset_eV": null, "reflectance_percent": {"450 nm": 44, "550 nm": 53, "633 nm": 55, "650 nm": 57}, "permittivity_at_633_nm": {"ε1": -4.4, "ε2": 15}, "dip_in_reflectance": {"wavelength_nm": 420, "reflectance_percent": 43}, "interband_ε2": {"0.5 eV": 73, "0.75 eV": 59, "1 eV": 56, "1.25 eV": 30, "1.5 eV": 22, "2 eV": 14, "3 eV": 12, "5 eV": 6.9}, "plasmonic_quality_−ε1/ε2_at_633_nm": 0.3, "colour_CIELAB": {"L*": 77, "a*": 0, "b*": 8, "C*": 8}, "sunlight_absorbed_by_an_opaque_piece_percent": 40, "daylight_through_a_10_nm_film_percent": 32, "width_of_hyperbolic_range_eV": 0.0, "absorption_of_a_small_sphere_in_water_um2_per_um3": {"400 to 700 nm": 20, "700 to 1350 nm": 5.0}, "mean_interband_ε2_from_800_to_2500_nm": 47}, "ground_state": {"method": "r²SCAN", "program": "dft", "energy_above_hull_meV_per_atom": 92, "magnetic_order": "none"}, "notes_on_the_results": {"notes": ["The free electrons' plasma energy is 3.06 eV (2.6 across c and 3.9 along c). The plasmon is given for light polarised along c, where the crystal conducts best. That polarisation's ε₁ first rises through zero at 2.06 eV, but with an ε₂ of 11 that is too damped to count as a plasmon. The lowest zero that is sharp, or has little loss, is the plasmon at 11.25 eV.", "For light polarised along c, the ε₂ of the transitions between bands is already over 1 at 0.3 eV, the lowest energy that is looked at, so no onset is given. A clear window, in which it stays under 1 just above the plasmon, is looked for only where the plasmon lies under 5 eV.", "At 633 nm, depending on the polarisation, it reflects 57% across c and 51% along c, a contrast of 7 points by the unrounded values.", "The absorption of a small sphere of it in water has no strong, clear peak between 0.5 and 5 eV, but rises to 76 μm² per μm³ by 5 eV. The sphere's plasmon needs ε₁ near −3.5 and a small ε₂.", "From 2.94 eV to 3.31 eV, ε₁ is negative for one polarisation and positive for another, and that is the widest of several such stretches. But to count as hyperbolic it has to be larger in size than ε₂ in both, and no such range is 0.05 eV wide. Within that stretch it comes nearest at 3.10 eV, where ε is 1.8 + 11i across c and −2.3 + 15i along c."]}, "run_times": {"this_property": ["r²SCAN single point with independent-particle optics (14 atoms, 250 k-points, 251 bands, k·p interpolation between the k-points): 4.4 min on 4 vCPUs (Intel Xeon)."]}}